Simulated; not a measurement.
{"formula": "MoFe2B", "space_group": "Cmcm", "property": "orbital make-up of the electronic states", "method": {"name": "r²SCAN, with Löwdin's projections of the states", "program": "our DFT code", "known_error": "In our tests on 61 crystals, our DFT code and VASP agreed within 0.05 eV on a centre and 1 point on a share nine times in ten, but another choice of orbitals often changes a share by 10 to 60% of itself, and typically moves a centre by 0.1 eV, or by 0.3 for an early metal's d and 0.7 for a metal's p."}, "notes": ["Our DFT code projects the states on free atoms' orbitals, made orthogonal by Löwdin's method, and our own script averages over energy, so counts and shares are approximate.", "A shell's centre is the mean energy of the middle 80% of its filled states, over all its element's atoms, and its marks are the means around their 10% and 90% points. Its count includes its share of the bonds, so a formally empty shell has one too.", "Energies are from the Fermi level, and states are counted down to −12 eV, or −17 for Mo 4d and B 2p. A shell may have gaps between its marks, so its centre is a mean and needn't be a level. Weight in a distant band can pull a mark far out, and the centre too.", "Densities of states are of both spins, and are converged to about 5%, except beside narrow peaks and in dips. Those at the Fermi level are averaged over about 0.1 eV, so beside a steep edge they take in its tail.", "The rest of the states lies in shells that aren't named, such as most elements' outer s, or in no orbital, as between the atoms. Most metals' empty p shells aren't projected on, so their neighbours' counts and shares take in part of that weight.", "The remaining notes are on the crystal's structure and ground state.", "r²SCAN puts the magnetic metals Cr, Fe and Co too low in energy beside many of their compounds, so one that has been made can seem unstable, most of all where that element is among its competing phases.", "r²SCAN can give a metal moments that are too large, or that the real one lacks, and can choose the wrong order."], "values": {"filled_shells": {"Mo 4d": {"electrons_per_atom": 5.3, "centre_eV": -3.02, "lower_mark_eV": -6.1, "upper_mark_eV": -0.8}, "Fe 3d": {"electrons_per_atom": 6.7, "centre_eV": -2.85, "lower_mark_eV": -5.1, "upper_mark_eV": -0.9}, "B 2p": {"electrons_per_atom": 2.8, "centre_eV": -4.37, "lower_mark_eV": -6.5, "upper_mark_eV": -1.7}}, "states_at_the_fermi_level_per_eV_per_atom": 0.5, "mean_states_per_eV_per_atom_in_ranges_from_the_fermi_level": {"−1.5 to 0 eV": 0.69, "−0.3 to 0 eV": 0.59, "0 to 0.3 eV": 0.5, "0 to 1.5 eV": 0.67}, "shares_at_the_fermi_level_percent": {"Fe 3d": 56, "Mo 4d": 31, "B 2p": 7, "the rest": 6}, "states_at_the_fermi_level_per_eV_per_atom_of_its_element": {"Mo 4d": 0.63, "Fe 3d": 0.56, "B 2p": 0.14}}, "structure": {"cell": {"a": 3.027, "b": 8.513, "c": 6.64}, "sites": [["Mo", "4c", 0, 0.0575, 0.25], ["Fe", "8f", 0, 0.3532, 0.0532], ["B", "4c", 0, 0.7683, 0.25]], "relaxed_in": "r²SCAN", "starting_structure": "a calculated one from the Alexandria database"}, "ground_state": {"method": "r²SCAN", "program": "our DFT code", "energy_above_hull_meV_per_atom": 93, "magnetic_order": "antiferromagnetic"}, "notes_on_the_results": {"notes": ["Within 1.5 eV of the Fermi level the density of states, per eV and atom and averaged over about 0.1 eV, is highest (1.07) at the lower end of that range. Within 1.5 eV of the Fermi level it is lowest (0.48) at +0.05 eV."]}, "run_times": {"this_property": ["Our DFT code, r²SCAN single point with density of states (16 atoms, 288 k-points, 1,760-point k-mesh for the density of states, spin-polarised): 61 s on 16 vCPUs (AMD EPYC)."]}}